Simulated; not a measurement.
{"formula": "KClO3", "space_group": "P2_1/m", "property": "relaxed structure and ground state", "method": {"name": "vdW-DF2", "program": "VASP 6.6.1", "in_general": "The crystal is relaxed with density functional theory in VASP, a plane-wave PAW code, using vdW-DF2, a nonlocal van der Waals functional, with spin. DFT starts from a learned potential's guess (PET-MAD or PET-OMat) where that lies near the starting structure, and from the starting structure too where the guess goes far. A few collinear magnetic orders are tried wherever a moment survives, and the relaxation keeps the starting symmetry unless such an order lowers it. All this is at 0 K, for perfectly ordered crystals, without zero-point energy, spin–orbit coupling or a Hubbard U. VASP gives the energies, forces and stresses, and our own optimiser moves the atoms and the cell, with the stress corrected for the finite cutoff."}, "values": {"volume_Å3_per_atom": 17.86, "density_g_per_cm3": 2.28, "formation_energy_eV_per_atom": -0.776, "band_gap_eV": 5.04, "least_direct_gap_eV": 5.12, "magnetic_order": "none"}, "structure": {"cell": {"a": 4.668, "b": 5.696, "c": 7.096, "beta": 108.85}, "sites": [["K", "2e", 0.1453, 0.25, 0.2961], ["Cl", "2e", 0.4543, 0.25, 0.826], ["O", "2e", 0.8012, 0.25, 0.8867], ["O", "4f", 0.3437, 0.0332, 0.6932]], "relaxed_in": "vdW-DF2", "starting_structure": "a measured one from the Crystallography Open Database", "before_relaxation": {"space_group": "P2_1/m", "cell": {"a": 4.63, "b": 5.568, "c": 6.968, "beta": 108.37}, "sites": [["K", "2e", 0.1469, 0.25, 0.2914], ["Cl", "2e", 0.4465, 0.25, 0.8255], ["O", "2e", 0.7844, 0.25, 0.8835], ["O", "4f", 0.3399, 0.0361, 0.6943]]}}, "measured": ["Measured at an unlisted temperature: a = 4.630 Å, b = 5.568 Å, c = 6.968 Å and β = 108.37° (Acta Crystallographica B 37, 913, 1981; COD 2106873). The relaxed volume is 4.7% larger. In the measured cell, the relaxed fractional coordinates put every atom within 0.08 Å of its measured place."], "notes_on_the_results": {"notes": ["Relaxed KClO₃: space group P2_1/m, 10 atoms in the primitive cell, 17.86 Å³ per atom, 2.28 g/cm³", "Neighbours: K has 9 O at 2.82 to 3.17 Å. Cl has 3 O at 1.54 Å. O1 has 1 Cl at 1.54 Å and 3 K (1 at 2.83 and 2 at 3.17 Å). O2 has 1 Cl at 1.54 Å and 3 K (1 at 2.82, 1 at 2.86 and 1 at 2.94 Å).", "Formation energy: −0.776 eV per atom, from bcc K (space group Im-3m), Cl₂ molecules and O₂ molecules.", "Magnetism: no moments survive from a start with parallel spins.", "Band gap (vdW-DF2): 5.04 eV, indirect, from the zone-boundary point k = (0.5, 0, 0) to a point near k = (0.49, 0.32, −0.49). The least direct gap is 5.12 eV, at a point near k = (0.5, 0.28, −0.5). Here k is in the reciprocal axes of the conventional cell."]}, "run_times": {"this_calculation": ["VASP, vdW-DF2 single point, 2 runs (10 atoms): 38 s (24 k-points, spin-polarised, light settings) and 89 s (120 k-points) on 16 vCPUs (AMD EPYC).", "The learned potential PET-OMat, finite-difference Hessian to precondition DFT's relaxation (10 atoms): 13 s on 4 vCPUs (AMD EPYC).", "VASP, vdW-DF2 relaxation (10 atoms, 24 k-points, 4 steps): 2.7 min on 16 vCPUs (AMD EPYC).", "VASP, vdW-DF2 single point with band energies (10 atoms, 48 k-points, bands at 191 k-points): 2.6 min on 16 vCPUs (Intel Xeon).", "Together these used 2.0 vCPU-hours."]}}